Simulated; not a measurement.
{"fragment": "Ni(CH2CHCH)", "formula": "NiC3H4", "face": "NiAl(100)", "about": "Part of a network of reactions for the thermal atomic layer deposition of NiAl on itself. The slab was cut from the crystal at rev-vdW-DF2's lattice (a = 2.881 Å), and is 8.6 Å thick, with its lowest 57% of atoms held and Al outermost. In rev-vdW-DF2 its surface energy is 26% above that of the lowest face that was tried, (110), at chemical potentials midway between those of the film's equilibria with its two neighbouring solids. In rev-vdW-DF2's tests of this slab with Cl, CO and an adatom, a finer k-mesh than the energies' moved an energy of adsorption by up to 0.02 eV (1.4%), a wider cell (where the site was the same) by 0.007 eV (0.4%), and more held layers by 0.03 eV (1.9%), where the percentages are of those energies' mean size.", "method": "Plane-wave PAW DFT. rev-vdW-DF2 made the structures and vibrations, from starts that learned potentials proposed, and r²SCAN+rVV10, optB88-vdW and RPBE are single points on those structures. optB88-vdW is close kin to rev-vdW-DF2, so their agreement shows little, and RPBE has no dispersion, so it binds large fragments too weakly. A star marks what is adsorbed. Each fragment is alone in its cell on a clean face, where a film that grows is crowded and rough. Energies are electronic, with no zero-point energy unless they say so. The slab is Al48Ni36, with its lowest 48 atoms held, in a cell of 1.00 nm² by 25 Å, with a dipole correction. Its k-mesh is 2×2 shifted for structures and 3×3 shifted for energies, which are extrapolated from a Gaussian smearing of 0.2 eV. Each energy had a search for lower electronic states. rev-vdW-DF2's also tested for a magnet, and the other methods have spin only where it found one. Free molecules and solids were relaxed in rev-vdW-DF2 too, in cells and meshes of their own, and each method has one cutoff for them and the slab. Atoms count as bonded within 1.22 times the sum of their covalent radii plus 0.1 Å, and hollows of different stacking aren't told apart. Wavenumbers are with the slab held still, so by the reduced mass the stretch of a bond to one of its atoms is too low, by up to about half where that atom is much the lighter.", "search": "The learned potential PET-MAD relaxed 112 starts, which were made by docking it at random sites. It then tried 64 changes to the lowest. Another learned potential relaxed 144 more starts. DFT relaxed 5 of the proposed structures.", "known_errors": ["Against 9 binding energies of H, O and small molecules on Ru, Rh and Ir, derived from measurements, the mean absolute error was 0.33 eV (29% of the mean size) in rev-vdW-DF2, 0.49 (43%) in r²SCAN+rVV10, 0.33 (29%) in optB88-vdW and 0.29 (25%) in RPBE. In rev-vdW-DF2, all of them were too strong. RPBE's error is mostly that of NH₃ and two alkanes, which it binds too weakly or not at all. In rev-vdW-DF2, 7 differences between them of over 0.2 eV (0.61 on average) were 25% off, and 100% had the right sign. So rev-vdW-DF2 missed our pass mark (0.2 eV and 25%, with differences under 50% off and 85% right in sign). Trends between faces are barely tested. No measured case had a halogen, a precursor or a large ligand, or was on Mo or a compound.", "In all 26 whole reactions that were checked against tabulated enthalpies (of metal halides, carbonyls and RuO₄), all four methods put the way from the gaseous precursor to the film too far uphill, by a mean 1.6 to 1.9 eV a molecule (47% to 57% of the mean size). Their spread doesn't show this error, and how it's shared among the steps is unknown.", "A random 75 early fragments were searched again, about three times as hard and from another seed. In rev-vdW-DF2 that found a state over 0.1 eV lower (3% of a mean formation energy) in 6 of them, by at most 0.8 eV. The larger ones among them had had about 50 to 65 starts on PET-MAD, where later ones have 112."], "first_starts_that_became_something_else_on_PET-MAD": {"Ni(cyclo[CH2CHCH])*": 1}, "formation_energy_eV": {"reaction": "Ni(solid) + 3 CH4(g) → Ni(CH2CHCH)* + 4 H2(g)", "rev-vdW-DF2": 1.63, "r²SCAN+rVV10": 1.94, "optB88-vdW": 1.57, "RPBE": 2.43, "range": "0.86 eV, 45% of their mean size (0.37 eV without RPBE)", "signs": "agree"}, "in_rev-vdW-DF2": {"bonded": "Ni to 4 Al and 1 Ni; C to 1 Al (×2)", "bonds_to_the_slab_Å": {"Ni1–Al(s)": [2.34, 2.34, 2.35, 2.46], "Ni1–Ni(s)": [2.66], "C2–Al(s)": [2.01], "C6–Al(s)": [2.25]}, "own_bonds_Å": {"Ni1–C2": 2.07, "C2–H3": 1.1, "Ni1–C4": 2.01, "C2–C4": 1.4, "C4–H5": 1.1, "Ni1–C6": 2.12, "C4–C6": 1.47, "C6–H7": 1.11, "C6–H8": 1.1}, "bader_charge_e": -2.43, "bader_charges_e": {"Ni1": -1.18, "C2": -0.73, "H3": 0.01, "C4": -0.1, "H5": 0.03, "C6": -0.49, "H7": -0.0, "H8": 0.02}, "work_function_eV": {"clean": 4.22, "with_it": 4.09}, "d_band_centre_of_the_bonded_atoms_when_clean_eV": -1.98, "largest_move_of_a_slab_atom_Å": 0.18, "poses_and_their_eV_above_it_on_the_structures_mesh": [["Ni to 4 Al and 1 Ni; C to 1 Al (×2)", 0.0], ["Ni to 4 Al and 1 Ni; C to 1 Al (×2)", 0.22], ["Ni to 4 Al and 1 Ni; C to 2 Al; C to 1 Al", 0.23], ["Ni to 4 Al and 1 Ni; C to 2 Al (×2); C to 1 Al", 0.23], ["Ni to 4 Al and 1 Ni; C to 2 Al; C to 1 Al (×2)", 0.25]], "structure_Å": "Ni1 0.00 0.00 1.26; C2 -1.87 -0.15 2.12; H3 -2.43 0.65 2.62; C4 -0.88 -0.79 2.88; H5 -0.66 -0.46 3.91; C6 -0.05 -1.85 2.30; H7 -0.65 -2.74 2.02; H8 0.81 -2.16 2.90; Ni(s) -0.12 -0.04 -1.40; Al(s) -0.42 1.97 0.05; Al(s) 1.95 0.42 0.03; Al(s) -2.16 -0.42 0.15; Al(s) 0.40 -1.99 0.09"}, "run_times": ["a search for a fragment's poses with the learned potential PET-MAD (92 atoms): 344 s on 16 vCPUs (AMD EPYC).", "relaxations with a learned potential, and not DFT (92 atoms): 19 s on one shared H100.", "rev-vdW-DF2 relaxation of a slab, 6 runs (84 to 92 atoms): 53 to 243 s each on 16 vCPUs (AMD EPYC, Intel Xeon).", "rev-vdW-DF2 single point on a slab, with a search for lower electronic states, 3 runs (84 to 92 atoms): 25 to 516 s each on 16 vCPUs (AMD EPYC, Intel Xeon).", "r²SCAN+rVV10 single point on a slab, with a search for lower electronic states, 2 runs (84 to 92 atoms): 168 to 214 s each on 16 vCPUs (Intel Xeon).", "optB88-vdW single point on a slab, with a search for lower electronic states, 2 runs (84 to 92 atoms): 37 to 56 s each on 16 vCPUs (AMD EPYC, Intel Xeon).", "RPBE single point on a slab, with a search for lower electronic states, 2 runs (84 to 92 atoms): 26 to 58 s each on 16 vCPUs (AMD EPYC, Intel Xeon).", "rev-vdW-DF2 force constants of an adsorbate by finite differences in the DFT code, 2 runs (92 atoms): 447 to 547 s each on 16 vCPUs (AMD EPYC, Intel Xeon)."]}